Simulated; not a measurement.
{"property": "capture of carriers at a defect's level", "host": "β-Si₃N₄", "formula": "Si3N4", "space_group": "P6_3/m", "defect": "B on a site of Si next to Hf on a site of Si", "symbol": "B_Si–Hf_Si", "level": "(-2/-3)", "series": ["Capture at the levels of B_Si–Hf_Si in β-Si₃N₄", "Capture at the (-2/-3) level of B_Si in β-Si₃N₄, alone and with a neighbouring defect", "Capture at the (-2/-3) level of Hf_Si in β-Si₃N₄, alone and with a neighbouring defect"], "method": "Every value is calculated by DFT, and not measured, in our plane-wave PAW DFT code. Each is under its method's name: the screened hybrid HSE06; DD-r²SCAN, which is r²SCAN with a share of 1/ε∞ = 0.248 of unscreened exact exchange; the middle-range hybrid HISS; or plain r²SCAN, whose gap is too narrow. The cell has 168 sites, on r²SCAN's lattice, with one mean-value k-point and smooth cutoffs centred on 480 eV (HSE06 and HISS) and 510 eV (DD-r²SCAN and r²SCAN). Each charge's start came from a search of many sites, shapes and spins in r²SCAN and HSE06, on an earlier build. HSE06 relaxed those starts. To find two states that a downhill path joins, one charge's structure is then given the other charge and relaxed. Each method relaxed both states at those spins, and followed each along the line through the minima, with closed shells kept unpolarised. Lower electronic states were searched for at both minima's structures, and not at the other points. The points take a looser SCF tolerance than the default, which moved a test's energy by under 0.2 meV. Where the carrier leaves its orbital on the defect, the difference of the two curves is extended as a straight line. Levels have Kumagai and Oba's correction (Phys. Rev. B 89, 195205), and count from that method's own band edges. The ions beyond the cell are added, as a second vibration that a point charge displaces, to the relaxation energies, Huang–Rhys factors, light, barriers and cross-sections. Cross-sections follow Alkauskas, Yan and Van de Walle (Phys. Rev. B 90, 075202), on each method's anharmonic curves. All take HSE06's electron–phonon coupling with the bands within 26 meV of the edge, uncorrected for the cell's charge, and a point charge's Sommerfeld factor at HSE06's harmonic mean mass. That analysis is by our own code. There is no spin–orbit coupling, dispersion term, vibrational entropy or narrowing of the gap by vibrations.", "lab_check": {"result": "This kind missed most of the marks that were set before it was compared with measurements. Only its levels passed. The figures are HSE06's, mostly for Si, Ge and GaN, and no gate oxide or silicon nitride was checked.", "levels": "Passed in HSE06 and DD-r²SCAN, and missed in the other two. 55 of 57 were found, and missed by 0.13 eV on average (10% of the gap), and by up to 0.67. DD-r²SCAN's missed by 0.13, HISS's by 0.18 and r²SCAN's by 0.28. Differences within a host missed by 0.14 eV, which is 90% of their mean size, though those over 0.2 eV had the right sign in 93% of pairs. The only three in oxides (Ga₂O₃ and ZnO) were all about 0.4 eV too shallow (34 to 71% of their depth). HSE06's gaps of GaN and AlN are 8% too narrow, and the other hybrids' 5 to 16% too wide. Oxides' gaps may be further off.", "relaxation_energies": "Missed. 20 were too large by 0.17 eV on average (53% of the measured mean), as an offset and not a factor, and the other hybrids' were larger still. In GaN about 0.07 eV of that comes from how the measured ones are defined. Changes within a host were good to 28%, and those over 0.1 eV had the right sign in 96% of pairs. Ten phonon energies were 37% too low, largely as they leave out the ions beyond the cell.", "light": "Missed. All 16 energies were too low, by 0.45 eV on average (17%; DD-r²SCAN's missed by 12% and HISS's by 11%) and by up to 1.3 in ZnO, though changes over 0.2 eV within a host all had the right sign. Ten widths in GaN were within 11% on average, but their order was unreliable.", "cross_sections": "Missed badly. 30 of 44 got a value. The 16 that release under three times their relaxation energy were off by a median factor of 10, and by up to 10⁵. The other 14 were off by a median factor of about 6,000, and by up to 10¹⁰ or more, nearly all too low, as were all 7 at attractive centres.", "barriers": "Missed. The cross-sections' own had a value for only 11, which missed by 0.02 eV on average, or as much as their size. Of the 16 classical barriers on the curves, 8 were under 0.1 eV, and the rest were 0.12 to 2.3 eV. So a high barrier or a small cross-section here doesn't show that the real capture is slow."}, "known_error": "A random sample, of 69 levels of 25 defects, was repeated in HSE06 in a cell about twice as large, at one k-point. In gaps over 2 eV the levels moved by 0.3% of the gap on average, the relaxation energies by 1.5% of their mean and the barriers by 5% of theirs. In narrower gaps those were 1.3%, 7% and 27%, the last mostly in a few cases. Cross-sections typically moved under twofold, but at worst by over 10⁵ (in Ge). By the later, fuller set of those repeats, about one in nine distances between the minima, and one in seven Huang–Rhys factors, moved by 10% or more. Searching 26 crossings in all coordinates changed their barriers by about 20% of their mean, and lowered 5 by over 0.1 eV. In a small cell, VASP's HSE06 repeated 172 sums of the two relaxation energies to 0.3% of their mean in the wider gaps, and to 0.5% in the narrower. In one more it ended in another electronic state, and was 55% higher. A barrier that rests on an extended curve is rough. Searching 61 defects again, with three times the random moves, found a lower state at 7 of their 183 stable charges (4%).", "definitions": "Q is the mass-weighted distance along the straight line from the higher charge's minimum (x = 0) to the lower's (x = 1). A charge's relaxation energy is its energy at the other's structure above its own minimum. Its phonon energy is from the cell's curvature along Q about that minimum, and its Huang–Rhys factor counts the phonons in its relaxation. A barrier on the curves is the least classical energy at which the two states meet, with the carrier at its band's edge. Tunnelling or a crossing off the line can make a real activation energy far lower, and a repulsive centre's field adds to it. Marcus's is (released − λ)²/4λ, for the mean relaxation energy λ, where the two are within twofold. A capture is inverted if it releases more than the final charge's relaxation energy. Light's energies are vertical ones, between the level and that band's edge. They're given where they lie in the gap and both charges keep the carrier on the defect, and don't show that it glows. A width is at half height, for a Gaussian. It takes one vibration along the line for all those in the cell, and so is narrower than they would give wherever soft and stiff ones both take part. A cross-section is for direct capture by many phonons alone, into one final structure, and is the coefficient over √(3kT/m), with the density-of-states mass. It leaves out capture through excited or hydrogen-like states, other vibrations, Auger capture and light, so a real one can be far larger. The carrier is taken to be in its band, though many oxides trap holes by themselves. A host's atom between the sites, with an empty site beside it, has sometimes just swung aside by about 1 Å, with its bonds whole. A small v is a vacancy.", "notes_with_values_in_HSE06_unless_they_name_another_method": ["Some of these results are doubtful; see the notes after them."], "band_gap_eV": {"HSE06": 5.77, "DD-r²SCAN": 6.95, "HISS": 6.62, "r²SCAN": 4.99}, "level_above_valence_band_eV": {"HSE06": 5.44, "DD-r²SCAN": 6.13, "HISS": 6.11, "r²SCAN": 4.84}, "distance_between_the_minima_u½Å": {"HSE06": 2.23, "DD-r²SCAN": 2.17, "HISS": 2.23, "r²SCAN": 2.16}, "longest_move_of_an_atom_Å": {"HSE06": 0.23, "DD-r²SCAN": 0.22, "HISS": 0.23, "r²SCAN": 0.22}, "part_of_each_relaxation_energy_from_ions_beyond_the_cell_eV": 0.21, "states": [{"charge": -2, "net_spin_μB": 1, "structure_in_HSE06": "One B lies on a 4-fold site of Si, with 4 N at 1.49 to 1.75 Å. One Hf lies 0.40 Å from a 4-fold site of Si, with 5 N at 2.01 to 2.55 Å. Those two atoms are 2.83 Å apart.", "relaxation_energy_eV": {"HSE06": 1.63, "DD-r²SCAN": 1.68, "HISS": 1.75, "r²SCAN": 1.57}, "phonon_energy_meV": {"HSE06": 47, "DD-r²SCAN": 49, "HISS": 49, "r²SCAN": 47}, "Huang_Rhys_factor": {"HSE06": 32.0, "DD-r²SCAN": 32.0, "HISS": 33.0, "r²SCAN": 30.0}}, {"charge": -3, "net_spin_μB": 0, "structure_in_HSE06": "One B lies on a 4-fold site of Si, with 4 N at 1.49 to 1.73 Å. One Hf lies 0.41 Å from a 4-fold site of Si, with 5 N at 2.01 to 2.58 Å. Those two atoms are 2.84 Å apart.", "relaxation_energy_eV": {"HSE06": 1.25, "DD-r²SCAN": 1.32, "HISS": 1.37, "r²SCAN": 1.17}, "phonon_energy_meV": {"HSE06": 52, "DD-r²SCAN": 53, "HISS": 54, "r²SCAN": 51}, "Huang_Rhys_factor": {"HSE06": 22.0, "DD-r²SCAN": 22.0, "HISS": 23.0, "r²SCAN": 20.0}}], "electron_capture": {"reaction": "B_Si–Hf_Si(-2) + e⁻ → B_Si–Hf_Si(-3)", "centre": "repulsive", "energy_released_eV": {"HSE06": 0.33, "DD-r²SCAN": 0.82, "HISS": 0.52, "r²SCAN": 0.15}, "barrier_on_the_curves_eV": {"DD-r²SCAN": 0.07}, "Marcus's_barrier_eV": {"HSE06": 0.21, "DD-r²SCAN": 0.08, "HISS": 0.17, "r²SCAN": 0.27}, "absorbed_light_that_frees_the_carrier_eV": {"HSE06": 1.96, "DD-r²SCAN": 2.5, "HISS": 2.27, "r²SCAN": 1.72}, "doubts_on_the_cross_section": "With the coupling at B_Si–Hf_Si(-2) instead, HSE06 gives 1e-21 cm². A point charge overstates the repulsion of so heavy or weakly screened a carrier.", "direct_multiphonon_cross_section_at_300_K_cm²": {"HSE06": 9.7e-23, "DD-r²SCAN": 3e-20, "HISS": 6.3e-22, "r²SCAN": 7e-24}, "its_range_among_the_hybrids_in_decades": 2.5, "in_HSE06": {"coupling_eV_per_u½Å": 0.053, "coupling_taken_at": "B_Si–Hf_Si(-3)", "Sommerfeld_factor_at_300_K": 1.1e-05, "coefficient_at_300_K_cm³_per_s": 1.3e-15, "cross_section_cm²": {"150 K": "under 1e-24", "450 K": 2.7e-21}, "its_activation_energy_near_300_K_eV": 0.23}}, "hole_capture": {"reaction": "B_Si–Hf_Si(-3) + h⁺ → B_Si–Hf_Si(-2)", "centre": "attractive", "energy_released_eV": {"HSE06": 5.44, "DD-r²SCAN": 6.13, "HISS": 6.11, "r²SCAN": 4.84}, "barrier_rests_on_an_extended_curve_in": "HSE06, DD-r²SCAN, HISS and r²SCAN", "barrier_on_the_curves_eV": {"HSE06": "over 2.5", "DD-r²SCAN": "over 2.5", "HISS": "over 2.5"}, "Marcus's_barrier_eV": {"HSE06": "over 2.5", "DD-r²SCAN": "over 2.5", "HISS": "over 2.5", "r²SCAN": 2.21}, "emitted_light_eV": {"HSE06": 3.81, "DD-r²SCAN": 4.45, "HISS": 4.36, "r²SCAN": 3.27}, "its_width_at_0_K_eV": {"HSE06": 0.75, "DD-r²SCAN": 0.78, "HISS": 0.79, "r²SCAN": 0.75}, "doubts_on_the_cross_section": "In HSE06 the capture releases over three times its relaxation energy, where one vibration gives far too little, and other routes usually take over. An attractive centre often captures much faster through its hydrogen-like states.", "direct_multiphonon_cross_section_at_300_K_cm²": {"HSE06": "under 1e-24", "DD-r²SCAN": "under 1e-24", "HISS": "under 1e-24", "r²SCAN": "under 1e-24"}, "in_HSE06": {"coupling_eV_per_u½Å": 0.018, "coupling_taken_at": "B_Si–Hf_Si(-2)", "Sommerfeld_factor_at_300_K": 62.0}}, "agreement_between_methods": {"the_level_lies": {"in the gap's upper half": "HSE06, DD-r²SCAN, HISS and r²SCAN"}, "the_lower_barrier_on_the_curves_is": {"the electron's": "HSE06, DD-r²SCAN, HISS and r²SCAN"}, "the_electron's_capture_is": {"not inverted": "HSE06, DD-r²SCAN, HISS and r²SCAN"}, "the_hole's_capture_is": {"inverted": "HSE06, DD-r²SCAN, HISS and r²SCAN"}, "range_of_λ_among_the_hybrids_as_percent_of_its_mean": 8}, "atoms_in_HSE06": {"orbital_that_takes_the_carrier": "By Löwdin's projections at x = 0.5 and one k-point, which can make like atoms differ, it has 38% on Hf1 (mostly d), 13% on Si1 (mostly p), 13% on Si2 (mostly p) and 7% on N8 (mostly p), and 3% on the half of the atoms that is furthest from the defect.", "bonds_and_near_distances_that_change_most_Å_from_-2_to_-3": ["Si1–Si2 2.886 → 2.486", "Si1–N10 1.791 → 1.955", "Si2–N11 1.791 → 1.954", "Si3–N8 1.717 → 1.675", "N4–Hf1 2.551 → 2.583", "Si2–N9 1.737 → 1.764"], "columns": "atom | place at x = 0, in Å from the defect's middle | move to x = 1, in Å | moments at x = 0 and 1, in μB | Bader charges likewise", "nearest_atoms": ["B1 | -0.38 1.36 0.00 | -0.01 -0.01 0.00 | 0.01 0.00 | 2.26 2.26", "Hf1 | 0.38 -1.36 0.00 | -0.02 -0.03 0.00 | 0.38 0.00 | 2.17 2.22", "N1 | 0.89 0.58 0.00 | -0.01 -0.01 0.00 | 0.01 0.00 | -2.19 -2.21", "N2 | -0.51 2.17 1.36 | 0.01 0.00 0.01 | 0.00 0.00 | -2.33 -2.33", "N3 | -0.51 2.17 -1.37 | 0.01 0.00 0.00 | 0.00 0.00 | -2.33 -2.33", "N4 | -1.66 0.17 0.00 | -0.02 0.03 0.00 | 0.02 0.00 | -2.29 -2.29", "N7 | 2.33 -2.25 0.00 | 0.01 0.00 0.00 | 0.01 0.00 | -2.27 -2.27", "Si1 | -1.50 -3.03 -1.44 | 0.05 0.09 0.20 | 0.11 0.00 | 3.14 2.66", "Si2 | -1.51 -3.04 1.45 | 0.05 0.09 -0.20 | 0.11 0.00 | 3.14 2.68", "N8 | -1.47 -4.04 0.00 | -0.13 -0.14 0.00 | 0.06 0.00 | -2.44 -2.42", "N9 | -2.89 -1.99 1.46 | -0.01 0.02 0.01 | 0.02 0.00 | -2.41 -2.40", "N10 | -1.54 -4.03 -2.93 | 0.01 0.03 0.05 | 0.01 0.00 | -2.39 -2.36", "N11 | -1.54 -4.03 2.94 | 0.01 0.03 -0.05 | 0.01 0.00 | -2.39 -2.36", "Si3 | -1.27 -5.74 0.00 | -0.04 -0.08 0.00 | 0.02 0.00 | 3.18 3.19"]}, "curves_in_HSE06": {"columns": "x | Q in u½Å | the cell's energy in eV above its own minimum, of B_Si–Hf_Si(-2) | of B_Si–Hf_Si(-3). Brackets mark a point that the curve leaves out, as one charge's electrons are changing their state there or before it, and a dash one that wasn't obtained.", "points": ["-1.33 | -2.97 | 2.556 | –", "-1.01 | -2.25 | 1.427 | (3.026)", "-0.68 | -1.51 | 0.615 | (2.258)", "-0.33 | -0.73 | 0.138 | 1.603", "0.00 | 0.00 | 0.000 | 1.046", "0.25 | 0.56 | 0.082 | 0.656", "0.50 | 1.11 | 0.334 | 0.324", "0.75 | 1.67 | 0.773 | 0.090", "1.00 | 2.23 | 1.421 | 0.000", "1.32 | 2.94 | 2.590 | 0.183", "1.57 | 3.50 | 3.782 | 0.630", "1.82 | 4.06 | 5.252 | 1.430", "2.07 | 4.61 | (6.889) | 2.633"]}, "host_crystal": {"primitive_cell_Å": ["0.0000 0.0000 -2.9061", "3.8027 -6.5865 0.0000", "-7.6055 0.0000 0.0000"], "supercell_matrix": [[0, 2, 1], [0, 1, -1], [-4, -1, 0]], "nearest_image_Å": 13.2, "means_over_directions_in_r²SCAN": {"optical_permittivity": 4.02, "static_permittivity": 7.75, "mean_longitudinal_optical_phonon_meV": 130}, "masses_of_one_band_and_valley_in_HSE06": {"electron": {"density_of_states": 0.71, "harmonic_mean": 0.47}, "hole": {"density_of_states": 1.0, "harmonic_mean": 0.96}}}, "notes_on_the_results": {"notes_with_values_in_HSE06_unless_they_name_another_method": ["In the search for starts this pair at -2 and -3 lay above its separated parts at every Fermi level, so there it isn't bound, and would last only while they can't move.", "When the lowest B_Si–Hf_Si(-3) was given a hole, it relaxed to a state 0.11 eV above the lowest B_Si–Hf_Si(-2)."]}, "run_times": ["HSE06 relaxation and search for lower electronic states in our DFT code, 4 runs (168 atoms): 25 to 27 s each on one H100.", "HSE06 in our DFT code: both charges' relaxations, the points of both curves, and the searches for lower electronic states (168 atoms): 222 s on one H100.", "HSE06 relaxation of the perfect supercell, and band edges in the primitive cell, in our DFT code (168 atoms): 27 s on one H200.", "HSE06 electron–phonon couplings with the band edges in our DFT code (168 atoms): 108 s on one H100.", "DD-r²SCAN in our DFT code: both charges' relaxations, the points of both curves, and the searches for lower electronic states (168 atoms): 211 s on one H100.", "DD-r²SCAN relaxation of the perfect supercell, and band edges in the primitive cell, in our DFT code (168 atoms): 17 s on one H200.", "HISS in our DFT code: both charges' relaxations, the points of both curves, and the searches for lower electronic states (168 atoms): 227 s on one H100.", "HISS relaxation of the perfect supercell, and band edges in the primitive cell, in our DFT code (168 atoms): 37 s on one H200.", "r²SCAN in our DFT code: both charges' relaxations, the points of both curves, and the searches for lower electronic states (168 atoms): 620 s on 32 vCPUs (Intel Xeon 6975P-C).", "r²SCAN relaxation of the perfect supercell, and band edges in the primitive cell, in our DFT code (168 atoms): 12 s on 32 vCPUs (AMD EPYC)."]}